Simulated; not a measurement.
{"formula": "Ba3MgSb2O9", "space_group": "P6_3/mmc", "property": "relaxed structure and ground state", "method": {"name": "HSEsol", "program": "dft", "in_general": "The crystal is relaxed with density functional theory in a plane-wave PAW code, using HSEsol, a hybrid of PBEsol with a quarter of exact exchange at short range, with spin. DFT starts from a learned potential's guess (PET-MAD or PET-OMat) where that lies near the starting structure, and from the starting structure too where the guess goes far. A few collinear magnetic orders are tried wherever a moment survives, and the relaxation keeps the starting symmetry unless such an order lowers it. All this is at 0 K, for perfectly ordered crystals, without zero-point energy, spin–orbit coupling, a Hubbard U or long-range dispersion forces. Here r²SCAN relaxes each crystal first and searches its magnetic orders. HSEsol then relaxes it again on a coarser k-mesh, and its energy is corrected to the usual mesh by the change that r²SCAN shows between the two. In HSE06, where we tested it, that leaves an error of about 2 meV per atom in an insulator, and up to 20 in a metal. Where both functionals give a crystal no moments and a gap of over 0.15 eV, and r²SCAN shows that the coarser mesh displaces its structure, that is corrected in the same way.", "caveats": ["HSEsol keeps HSE06's screening length, which HSE06's authors chose partly by its agreement with 13 solids' measured band gaps, and this crystal may have been among them."]}, "structure": {"cell": {"a": 5.794, "c": 14.317}, "sites": [["Ba", "2b", 0, 0, 0.25], ["Ba", "4f", "1/3", "2/3", 0.0886], ["Mg", "2a", 0, 0, 0], ["Sb", "4f", "1/3", "2/3", 0.6513], ["O", "6h", 0.5185, 0.037, 0.25], ["O", "12k", 0.1691, 0.3382, 0.5838]], "relaxed_in": "HSEsol", "starting_structure": "a measured one from the Crystallography Open Database", "before_relaxation": {"space_group": "P6_3/mmc", "cell": {"a": 5.844, "c": 14.409}, "sites": [["Ba", "2b", 0, 0, 0.25], ["Ba", "4f", "1/3", "2/3", 0.0911], ["Mg", "2a", 0, 0, 0], ["Sb", "4f", "1/3", "2/3", 0.6507], ["O", "6h", 0.5192, 0.0384, 0.25], ["O", "12k", 0.1695, 0.339, 0.5839]]}}, "values": {"volume_Å3_per_atom": 13.88, "density_g_per_cm3": 6.57, "formation_energy_eV_per_atom": -2.442, "band_gap_eV": 5.1, "least_direct_gap_eV": 5.1, "magnetic_order": "none"}, "measured": ["Measured at an unlisted temperature: a = 5.844 Å and c = 14.409 Å (Lufaso et al., Chemistry of Materials, 2005; COD 4000604). The relaxed volume is 2.3% smaller. In the measured cell, the relaxed fractional coordinates put every atom within 0.04 Å of its measured place."], "notes_on_the_results": {"notes": ["Relaxed Ba₃MgSb₂O₉: space group P6_3/mmc, 30 atoms in the primitive cell, 13.88 Å³ per atom, 6.57 g/cm³", "Neighbours: Ba1 has 12 O (6 at 2.90 and 6 at 2.92 Å) [BaO₁₂ anticuboctahedron]. Ba2 has 12 O (6 at 2.90, 3 at 2.96 and 3 at 2.97 Å) [BaO₁₂ cuboctahedron]. Mg has 6 O at 2.08 Å [MgO₆ octahedron]. Sb has 6 O (3 at 1.91 and 3 at 2.05 Å) [SbO₆ octahedron, angles 78 to 97°]. O1 has 2 Sb at 2.05 Å (87° apart) and 4 Ba (2 at 2.90 and 2 at 2.96 Å). O2 has 1 Sb at 1.91 Å, 1 Mg at 2.08 Å and 4 Ba (2 at 2.90, 1 at 2.92 and 1 at 2.97 Å). The shortest Sb–Sb distance is 2.83 Å, Ba–Sb 3.44 Å, Ba–Mg 3.58 Å and Mg–Sb 3.99 Å.", "Formation energy: −2.442 eV per atom, from bcc Ba (space group Im-3m), hcp Mg (space group P6_3/mmc), rhombohedral Sb (space group R-3m) and O₂ molecules.", "Magnetism: no moments.", "r²SCAN had relaxed the crystal to 14.33 Å³ per atom.", "Band gap (HSEsol): 5.10 eV, direct, at Γ. On this structure r²SCAN's gap is 4.17 eV, and direct."]}, "run_times": {"this_calculation": ["r²SCAN single point, 2 runs (30 atoms): 10 s (18 k-points) and 31 s (32 k-points, spin-polarised) on 4 vCPUs (Intel Xeon).", "r²SCAN single point, 2 runs (30 atoms, 147 k-points): 11 to 13 s each on 16 vCPUs (Intel Xeon).", "r²SCAN relaxation (30 atoms, 32 k-points, 6 steps): 14 s on 16 vCPUs (Intel Xeon).", "HSEsol relaxation (30 atoms, 18 k-points, 6 steps): 6.8 min on 16 vCPUs (Intel Xeon).", "r²SCAN single point with band energies (30 atoms, 32 k-points, bands at 40 k-points): 18 s on 16 vCPUs (Intel Xeon).", "r²SCAN single point with band energies (30 atoms, 32 k-points, bands at 3 k-points): 12 s on 4 vCPUs (Intel Xeon).", "HSEsol single point with band energies (30 atoms, 32 k-points, bands at 1 k-point): 1.7 min on 16 vCPUs (Intel Xeon).", "Together these used 2.6 vCPU-hours."]}}